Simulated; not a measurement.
{"formula": "Na2AgF4", "space_group": "P2_1/c", "property": "relaxed structure and formation energy", "method": {"name": "r²SCAN", "program": "dft", "known_error": "On oxides and halides in our tests, it missed measured formation enthalpies by 0.07 eV per atom and volumes by 1% on average. Its competing phases and elements may have used one too. Put on one zero, their energies agreed within 0.13 meV per atom in nine of ten, but about one magnetic run in fifty ended in another state."}, "notes": ["A learned potential took the relaxation's first steps, and DFT finished it. No distortion of lower symmetry was looked for, except any that an order of spins or orbitals brings, so the crystal may be unstable against one.", "The hull is built from a list of measured and predicted phases of these elements, in the same method. Most of those were relaxed by a learned potential and then loosely by DFT, which in a few left the potential's cell as it was.", "In our tests the cohesive energies of 22 transition metals missed by 0.4 eV per atom on average, and a compound carries its elements' errors in proportion.", "A label such as F1 counts that element's sites, in the structure's order.", "The formation energy is relative to bcc Na, fcc Ag and F₂ molecules.", "Its gap is called direct or indirect in the zone of the magnetic cell, which is twice as large as the crystal's primitive cell and folds its bands.", "r²SCAN can choose the wrong magnetic order, or give one to a crystal that really has none."], "caution": "Some of these results are doubtful; see the notes after them.", "structure": {"cell": {"a": 3.305, "b": 10.306, "c": 6.121, "beta": 114.6}, "sites": [["Na", "4e", 0.257, 0.1496, 0.5343], ["Ag", "2a", 0, 0, 0], ["F", "4e", 0.0243, 0.6716, 0.6857], ["F", "4e", 0.4277, 0.5607, 0.2053]], "relaxed_in": "r²SCAN", "before_relaxation": {"source": "a calculated one from the Materials Project", "space_group": "P2_1/c", "cell": {"a": 3.293, "b": 10.282, "c": 6.06, "beta": 114.1}, "sites": [["Na", "4e", 0.2508, 0.1498, 0.5329], ["Ag", "2a", 0, 0, 0], ["F", "4e", 0.0376, 0.6728, 0.6879], ["F", "4e", 0.4261, 0.561, 0.2057]]}}, "values": {"formation_energy_eV_per_atom": -2.275, "energy_above_hull_meV_per_atom": 0, "cohesive_energy_eV_per_atom": 3.49, "band_gap_eV": 1.34, "gap_is_direct": false, "least_direct_gap_eV": 1.4, "density_g_per_cm3": 4.03, "volume_Å3_per_atom": 13.54, "magnetic_order": "antiferromagnetic", "kind_of_order_is_decided_in_this_method": true, "net_moment_μB_per_formula_unit": 0.0, "dimensions_of_bonding": 3, "is_polar": false, "nearest_neighbours_Å": {"Ag–F": 2.09, "Na–F": 2.24}, "neighbours": {"Na": "6 F at 2.24 to 2.37 Å [NaF₆ octahedron, angles 77 to 114°]", "Ag": "6 F (4 at 2.09 and 2 at 2.79 Å) [AgF₄ square]", "F1": "1 Ag at 2.09 Å and 3 Na (1 at 2.24, 1 at 2.28 and 1 at 2.29 Å)", "F2": "2 Ag at 2.09 and 2.79 Å and 3 Na (2 at 2.31 and 1 at 2.37 Å)"}, "shortest_distances_of_other_pairs_Å": {"Na–Ag": 3.27, "Na–Na": 3.31, "Ag–Ag": 3.31}, "lowest_mixture_of_other_formulas": [{"formula": "NaAgF3", "space_group": "P2_1/c", "share_of_atoms": 0.714, "formation_energy_eV_per_atom": -1.987, "structure_is_by_analogy": true}, {"formula": "NaF", "space_group": "Fm-3m", "share_of_atoms": 0.286, "formation_energy_eV_per_atom": -2.951, "structure_is_from": "the Materials Project"}], "energy_above_that_mixture_meV_per_atom": -12}, "notes_on_the_results": {"notes": ["Through its 6 F, Na shares edges with 4 Na and 3 Ag, and corners with 4 Na (Na–F–Na 110 to 125°) and 3 Ag. Through its 6 F, Ag shares edges with 6 Na and 2 Ag, and corners with 6 Na.", "Learned potentials relaxed some other structures of this formula and put them higher, and DFT didn't calculate them. The nearest is in space group Cmce, and is estimated to lie about 115 meV per atom higher.", "The relaxed crystal is itself among the listed phases, one from the Materials Project, and the Materials Project or the COD lists a sample in its space group.", "Without a U, the gap in r²SCAN of a compound with moments on an open d shell can be several times too narrow."]}, "run_times": {"relaxation_and_ground_state": ["r²SCAN single point, 7 runs (14 atoms): from 7 s (56 k-points, light settings) to 17 s (56 k-points, spin-polarised) on 4 vCPUs (AMD EPYC), summing to 88 s.", "r²SCAN single point, 10 runs (spin-polarised): from 8 s (28 atoms, 28 k-points, light settings) to 19 s (28 atoms, 108 k-points) on 16 vCPUs (AMD EPYC), summing to 2.3 min.", "r²SCAN relaxation (14 atoms, 56 k-points, spin-polarised, 6 steps): 11 s on 16 vCPUs (AMD EPYC).", "r²SCAN single point with band energies, 2 runs (28 atoms, 108 k-points, spin-polarised): 18 s (bands at 26 k-points) and 44 s (bands at 87 k-points) on 16 vCPUs (AMD EPYC).", "Together these used 62 vCPU-minutes."]}}